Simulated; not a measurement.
{"formula": "MnVSb2O8", "space_group": "Cmmm", "property": "Bader charges", "method": {"name": "r²SCAN+U (U = 1.7 eV on Mn and 1 eV on V), with Bader's analysis of the density", "program": "our DFT code", "known_error": "In our tests on over 100 crystals, our DFT code's and VASP's mean charges of an element differed by 0.01 e in the median, and by about 0.3 e at most, in perchlorates, where our DFT code's match a calculation with all the electrons."}, "notes": ["A Bader charge is not an oxidation state: in a salt it's usually smaller, and in an alloy it also counts how the atoms share the space.", "Our own script averages the atoms' charges, and gives any maximum of the density on a bond between two like atoms of a non-metal or metalloid to those atoms.", "The values leave out spin–orbit coupling.", "The remaining notes are on the crystal's structure and ground state.", "In our tests on oxides, the gap in r²SCAN with a U missed measured ones by 0.5 eV on average, and was about as often too wide as too narrow.", "r²SCAN+U can choose the wrong magnetic order, or give one to a crystal that really has none."], "values": {"mean_charges_e": {"Mn": 1.92, "V": 2.03, "Sb": 3.08, "O": -1.26}, "mean_basin_volumes_Å3": {"Mn": 7.8, "V": 8.0, "Sb": 9.0, "O": 12.5}}, "structure": {"cell": {"a": 6.448, "b": 6.785, "c": 6.117}, "sites": [["Mn", "2a", 0, 0, 0], ["V", "2d", 0, 0, 0.5], ["Sb", "4l", 0, 0.5, 0.2472], ["O", "4i", 0, 0.3114, 0], ["O", "4j", 0, 0.3073, 0.5], ["O", "8o", 0.1948, 0, 0.2461]], "relaxed_in": "r²SCAN+U (U = 1.7 eV on Mn and 1 eV on V)", "starting_structure": "a calculated one from the Alexandria database"}, "ground_state": {"method": "r²SCAN+U", "program": "our DFT code", "energy_above_hull_meV_per_atom": 38, "magnetic_order": "antiferromagnetic"}, "run_times": {"this_property": ["Our DFT code, r²SCAN+U single point with Bader charges (24 atoms, 144 k-points, spin-polarised): 43 s on 16 vCPUs (AMD EPYC)."]}}